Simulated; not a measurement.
{"formula": "ErPuI6", "space_group": "R-3", "property": "effective masses", "method": {"name": "r²SCAN+rVV10 without spin–orbit coupling or phonons, as the bare bands' conductivity masses, averaged over each edge's carriers at 300 K", "program": "Our DFT code and BoltzTraP2 26.3.1"}, "notes": ["A carrier's mass is the harmonic mean over directions.", "The distance to the next band is the least at one k-point, among the states within 0.1 eV of the edge.", "The masses are averaged over magnetic domains.", "Real 4f levels, which are left out, can lie within the gap, and then take the place of a band edge.", "The moments are held in their order, which a real crystal may have lost at 300 K. Another order, even of nearly the same energy, can halve or double a heavy mass.", "Values are capped at 50 mₑ. A heavier mass is only rough, and the interpolation's noise can make it far too light.", "In reality an actinide's 5f bands are much changed by spin–orbit coupling and by correlation, which are left out, so the figures for any edge that is made of them are only a rough guide.", "The remaining notes are on the crystal's structure and ground state.", "Er is calculated as trivalent, with its 4f electrons held in the core, so their moment and levels are left out. Its PAW file is pslibrary's, regenerated with an added f projector that was set by agreement with VASP.", "A partly filled 5f shell has several states in r²SCAN, and a calculation can end in one that is up to 0.1 eV per atom above the lowest, with another gap and another ranking of the magnetic orders.", "r²SCAN puts the filled 5f levels of plutonium too high and the empty ones too low, so the real gap may be much wider than r²SCAN's, as it was by 1.5 to 2 eV in our tests of three dioxides.", "The ground state leaves out spin–orbit coupling, which may narrow its gap.", "r²SCAN+rVV10 can choose the wrong magnetic order, or give one to a crystal that really has none."], "caution": "Some of these results are doubtful; see the notes after them.", "structure": {"cell": {"a": 7.443, "c": 20.691}, "sites": [["Er", "3a", 0, 0, 0], ["Pu", "3b", 0, 0, 0.5], ["I", "18f", 0.0075, 0.3299, 0.7485]], "relaxed_in": "r²SCAN+rVV10", "starting_structure": "a calculated one from the Alexandria database"}, "values": {"electron_mass_mₑ": "over 50", "electron_masses_by_direction_mₑ": {"in the ab plane": "over 50", "along c": 38}, "electron_density_of_states_mass_mₑ": 14, "effective_density_of_conduction_states_at_300_K_per_cm3": 1.4e+21, "distance_to_the_next_conduction_band_of_its_spin_eV": 0.01, "hole_mass_mₑ": "over 50", "hole_masses_by_direction_mₑ": {"in the ab plane": "over 50", "along c": "over 50"}, "hole_density_of_states_mass_mₑ": 17, "effective_density_of_valence_states_at_300_K_per_cm3": 1.7e+21, "distance_to_the_next_valence_band_of_its_spin_eV": 0.12}, "ground_state": {"method": "r²SCAN+rVV10", "program": "our DFT code", "energy_above_hull_meV_per_atom": 58, "magnetic_order_without_4f_moments": "antiferromagnetic", "kind_of_order_is_decided_in_this_method": false}, "notes_on_the_results": {"notes": ["Electrons: 90 mₑ in the ab plane and 38.3 along c, with a harmonic mean of 62. Their density-of-states mass, with all bands and valleys, is 14.3 mₑ. At the edge's own wavevector, the next band of its spin lies 0.08 eV higher. Among the states within 0.1 eV of the edge, that vertical distance falls to about 0.01 eV.", "Holes: 410 mₑ in the ab plane and 360 along c, with a harmonic mean of 390. Their density-of-states mass, with all bands and valleys, is 16.9 mₑ. At the edge's own wavevector, the next band of its spin lies 0.15 eV lower. Among the states within 0.1 eV of the edge, that vertical distance falls to about 0.12 eV.", "The gap of these bands, 1.01 eV, is well under HSE06's, 2.53, so their edges may be other states than the real ones, or have other shapes.", "The magnetic cell is twice as large as the crystal's primitive cell. That folds the bands, so the next band can be the same one, brought from another wavevector.", "The remaining notes are on the crystal's structure and ground state.", "The ground state's moments on plutonium are the spins alone, without the orbital moments that spin–orbit coupling brings. The real moments on plutonium, and their order, may be quite different, or they may vanish.", "The magnetic order is undecided, since the lowest states are too close to rank with confidence.", "In its magnetic order, a distortion strains the crystal by up to 0.4%, which is averaged out in the structure that is given."], "on_the_method": {"known_error": "We have no test on magnets or on bands as narrow as its electrons' and holes', whose masses depend strongly on the functional, and whose real carriers often hop as small polarons."}}, "run_times": {"this_property": ["Our DFT code, r²SCAN+rVV10 single point with band energies, 4 runs (16 atoms, 64 k-points, spin-polarised): from 5.4 min (bands at 137 k-points) to 7.0 min (bands at 320 k-points) on 16 vCPUs (AMD EPYC), summing to 24 min.", "BoltzTraP2, band interpolation and Boltzmann transport (16 atoms, 12 bands, 143 irreducible k-points): 3 s on 4 vCPUs (AMD EPYC).", "Together these used 6.4 vCPU-hours."]}}